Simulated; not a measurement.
{"formula": "TbErCl6", "space_group": "C2", "property": "refractive index and optical absorption", "method": {"name": "r²SCAN+rVV10 by independent particles, moved to HSE06's gap, without excitons, local fields, phonons or spin–orbit coupling", "program": "our DFT code", "known_error": "We have no test with 4f electrons held in the core, and in our tests on 54 other crystals with direct gaps over 1.2 eV, it missed the refractive index measured below the gap by 3% on average."}, "notes": ["Local fields would lower the index and the absorption most for light polarised perpendicular to its layers. In our tests on four layered semiconductors, that index less the one within the layers was 0.2 to 0.6 too high, so a large birefringence may be half the real one, and a small one many times too small or of the wrong sign. The 4f electrons of Tb and Er are held in the core, so every transition from or to them is missing, and the real crystal can absorb light below these onsets.", "The onsets rest on HSE06's gap, which is too narrow in such halides, and leave out excitons, which lower a real edge and so take back part of that error. In our tests on five, that gap lay from 1.5 eV under the measured edge of absorption to 0.3 above it.", "Coordinates of k are in the reciprocal axes of the conventional cell.", "The remaining notes are on the crystal's structure and ground state.", "Tb and Er are calculated as trivalent, with their 4f electrons held in the core, so those moments and levels are left out. Their PAW files are pslibrary's, regenerated with an added f projector that was set by agreement with VASP.", "The gap in r²SCAN+rVV10 is usually too narrow, but the 4f levels that are left out, above all Pr's and Tb's, can really lie inside a wide gap, and make the real one narrower still."], "values": {"refractive_index_at_long_wavelengths": 1.74, "electronic_permittivity": 3.01, "refractive_index_at_589_nm": 1.76, "refractive_index_at_589_nm_by_polarisation": {"perpendicular to the ab plane": 1.74, "along a": 1.77, "along b": 1.77}, "birefringence_at_long_wavelengths": 0.03, "birefringence_at_589_nm": 0.032, "abbe_number": 39, "onset_of_direct_absorption_at_1_per_μm_eV": 6.33, "onset_above_band_gap_eV": 0.35, "onset_of_direct_absorption_at_10_per_μm_eV": 6.53, "direct_absorption_at_589_nm_per_μm": 0, "efficiency_of_an_ideal_solar_cell_0.5_μm_thick_by_direct_absorption_percent": 0.0}, "structure": {"cell": {"a": 6.818, "b": 11.763, "c": 6.324, "beta": 110.91}, "sites": [["Tb", "2a", 0, 0, 0], ["Er", "2a", 0, 0.3326, 0], ["Cl", "4c", 0.2201, 0.1687, 0.2526], ["Cl", "4c", 0.2375, 0.343, 0.7556], ["Cl", "4c", 0.244, 0.987, 0.7544]], "relaxed_in": "r²SCAN+rVV10", "starting_structure": "a calculated one from the Open Quantum Materials Database"}, "ground_state": {"method": "r²SCAN+rVV10", "program": "our DFT code", "energy_above_hull_meV_per_atom": 31, "magnetic_order_without_4f_moments": "none"}, "notes_on_the_results": {"notes": ["Every transition is moved up by 0.89 eV, which makes the least direct gap 6.09 eV, as in HSE06. The band gap in HSE06 is 5.97 eV, and without phonons nothing is absorbed between the two.", "The transition across r²SCAN+rVV10's least direct gap, at the zone-boundary point k = (0, 1, 0), is forbidden or nearly so: its Kane energy 2|p|²/m is under 0.01 eV. The first transition at that point whose mean Kane energy is 1 eV or more lies 0.49 eV higher.", "Some polarisation reaches 1 per μm at 6.26 eV, and at 6.35 eV all of them do, a spread of 0.09 eV. The first polarisation lies at 30° from c and the last at 37° from c, 67° apart.", "Up to 13 eV, the mean ε₂, smoothed by 0.1 eV, has peaks of 4.8 at 7.0 eV, 5.4 at 9.6 eV and 3.8 at 11.1 eV."]}, "run_times": {"this_property": ["Our DFT code, HSE06 single point with band energies (8 atoms, 3×3×3 k-mesh, bands at 7 k-points): 71 s on 16 vCPUs (Intel Xeon).", "Our DFT code, r²SCAN+rVV10 single point with independent-particle optics (8 atoms, 80 k-points, 85 bands, k·p interpolation between the k-points): 90 s on 4 vCPUs (Intel Xeon).", "Our DFT code, r²SCAN+rVV10 single point with independent-particle optics (8 atoms, 80 k-points, 1 k-point for the optics, 34 empty bands): 53 s on 4 vCPUs (Intel Xeon).", "Together these used 28 vCPU-minutes."]}}